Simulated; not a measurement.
{"formula": "V6AuAs", "space_group": "Pm-3", "property": "magnetic ground state among collinear orders", "method": {"name": "r²SCAN", "program": "dft", "known_error": "On metals of V to Ni other than oxides and halides in our tests, it told rightly whether a magnet has a net moment or is an antiferromagnet in 82 of 96, made strong magnets' net moments 14% too large on average, and gave moments to 13 of 22 that have no magnetic order. Its competing phases and elements may have used any of our builds. Put on one zero, their energies agreed within 0.13 meV per atom in nine of ten, but about one magnetic run in fifty ended in another state."}, "notes": ["The moments are spins alone, and a site's is that within a sphere whose radius is about 0.4 of its atom's shortest bond.", "The values with spin–orbit coupling rest on a further run, with no atom moved and the spins started along c. All the others leave it out.", "Plain r²SCAN's moments in the antiferromagnetic metals that we tested were about right where the measured ones are large, but 1 to 2 μB too high where those are about 2 μB or less. Plain r²SCAN also gives moments, small or large, to many metals that have no magnetic order."], "caution": "Some of these results are doubtful; see the notes after them.", "values": {"magnetic_order": "antiferromagnetic", "kind_of_order_is_decided_in_this_method": true, "net_moment_μB_per_formula_unit": 0.0, "site_moments_μB": {"V": [1.12, -1.12]}, "with_spin_orbit": {"sizes_of_spin_moments_μB": {"V": 1.11}}, "without_it_on_the_same_k_points": {"sizes_of_spin_moments_μB": {"V": 1.12}}, "list_of_orders": [{"order": "spins opposed in 2/3 of the V–V pairs at 2.35 Å and 2/3 at 2.44 Å (0.4 to 0.9 μB on V)", "energy_meV_per_magnetic_atom": -4.9}, {"order": "parallel spins (0.3 μB on V)", "energy_meV_per_magnetic_atom": 0}, {"order": "the ground state's order (spins opposed in all of the V–V pairs at 2.35 Å and all at 2.44 Å)", "energy_meV_per_magnetic_atom": 0.1}, {"order": "spins opposed in all of the V–V pairs at 2.35 Å and none at 2.44 Å (0.6 μB on V)", "energy_meV_per_magnetic_atom": 1.4}]}, "structure": {"cell": {"a": 4.834}, "sites": [["V", "6f", 0.2548, 0, 0.5], ["Au", "1a", 0, 0, 0], ["As", "1b", 0.5, 0.5, 0.5]], "relaxed_in": "r²SCAN", "starting_structure": "a calculated one from the Open Quantum Materials Database"}, "ground_state": {"method": "r²SCAN", "program": "dft", "energy_above_hull_meV_per_atom": 37}, "notes_on_the_results": {"notes": ["By their coarse meshes of k-points, the list's energies can be several meV off.", "Spins are opposed in all of the V–V pairs at 2.37 Å and in all at 2.46 Å. The spins form alternating (111) layers, 1.4 Å apart.", "This is the lowest state found from 11 collinear starts. The list's distances and energies, per V, are from rougher runs with fewer k-points, on the structure relaxed from parallel spins. With the two compared states relaxed and with the full k-points, this state lies 19.4 meV per V below parallel spins. The order that is lowest in the list ends 12.6 meV per V above this one. The list leaves out further states, from +7.4 up.", "In its magnetic order, a distortion strains the crystal by up to 0.7% and shifts atoms by up to 0.05 Å, which is averaged out in the structure that is given."]}}